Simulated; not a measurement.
{"formula": "Ba3RhIn", "space_group": "C2/m", "property": "orbital make-up of the electronic states", "method": {"name": "r²SCAN, with Löwdin's projections of the states", "program": "our DFT code", "known_error": "In our tests on 61 crystals, our DFT code and VASP agreed within 0.05 eV on a centre and 1 point on a share nine times in ten, but another choice of orbitals often changes a share by 10 to 60% of itself, and typically moves a centre by 0.1 eV, or by 0.3 for an early metal's d and 0.7 for a metal's p."}, "notes": ["Our DFT code projects the states on free atoms' orbitals, made orthogonal by Löwdin's method, and our own script averages over energy, so counts and shares are approximate.", "A shell's centre is the mean energy of the middle 80% of its filled states, over all its element's atoms, and its marks are the means around their 10% and 90% points. Its count includes its share of the bonds, so a formally empty shell has one too.", "Energies are from the Fermi level, and states are counted down to −12 eV, or −17 for Ba 5p, In 5s and In 5p. A shell may have gaps between its marks, so its centre is a mean and needn't be a level. Weight in a distant band can pull a mark far out, and the centre too.", "Densities of states are of both spins, and are converged to about 5%, except beside narrow peaks and in dips. Those at the Fermi level are averaged over about 0.1 eV, so beside a steep edge they take in its tail.", "The rest of the states lies in shells that aren't named, such as most elements' outer s, or in no orbital, as between the atoms. Most metals' empty p shells aren't projected on, so their neighbours' counts and shares take in part of that weight.", "The empty d shell of Ba is projected on for the shares, and not for the counts.", "The d shell of Ba is wide enough to take in part of the neighbours' states, so its weight at the Fermi level can be too high.", "These states are calculated without spin–orbit coupling, which would split Ba 5p and In 5p."], "values": {"filled_shells": {"Ba 5p": {"electrons_per_atom": 6.0, "centre_eV": -14.02, "lower_mark_eV": -14.4, "upper_mark_eV": -13.7}, "Rh 4d": {"electrons_per_atom": 9.1, "centre_eV": -1.73, "lower_mark_eV": -2.2, "upper_mark_eV": -1.3}, "In 5s": {"electrons_per_atom": 1.5, "centre_eV": -5.06, "lower_mark_eV": -6.1, "upper_mark_eV": -3.4}, "In 5p": {"electrons_per_atom": 2.9, "centre_eV": -1.1, "lower_mark_eV": -4.7, "upper_mark_eV": -0.3}}, "states_at_the_fermi_level_per_eV_per_atom": 0.49, "mean_states_per_eV_per_atom_in_ranges_from_the_fermi_level": {"−1.5 to 0 eV": 0.89, "−0.3 to 0 eV": 0.53, "0 to 0.3 eV": 0.68, "0 to 1.5 eV": 0.81}, "shares_at_the_fermi_level_percent": {"Ba 5d": 52, "In 5p": 25, "Rh 4d": 5, "the rest": 18}, "states_at_the_fermi_level_per_eV_per_atom_of_its_element": {"Ba 5d": 0.43, "Rh 4d": 0.11, "In 5s": 0.009, "In 5p": 0.62}}, "structure": {"cell": {"a": 13.895, "b": 6.202, "c": 9.622, "beta": 108.16}, "sites": [["Ba", "4i", 0.0885, 0, 0.2181], ["Ba", "4i", 0.175, 0, 0.6526], ["Ba", "4i", 0.3702, 0, 0.0979], ["Rh", "4i", 0.1399, 0, 0.9408], ["In", "4i", 0.4127, 0, 0.5477]], "relaxed_in": "r²SCAN", "starting_structure": "a calculated one from the Alexandria database"}, "ground_state": {"method": "r²SCAN", "program": "our DFT code", "energy_above_hull_meV_per_atom": 39, "magnetic_order": "none"}, "notes_on_the_results": {"notes": ["Within 1.5 eV of the Fermi level the density of states, per eV and atom and averaged over about 0.1 eV, is highest (2.07) at the lower end of that range. Within 1.5 eV of the Fermi level it is lowest (0.44) at −0.45 eV."]}, "run_times": {"this_property": ["Our DFT code, r²SCAN single point with density of states, 2 runs (10 atoms, 196 k-points, 1,152-point k-mesh for the density of states): 69 to 71 s each on 16 vCPUs (AMD EPYC).", "Of these, the runs added for the analysis of the shells (methods run: r²SCAN) used 18 vCPU-minutes.", "Of these, the runs added for the analysis of the Fermi level (methods run: r²SCAN) used 19 vCPU-minutes.", "A calculation may also rest on runs that weren't added for it."]}}